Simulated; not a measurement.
{"material": "ScPd on SiGe(110)", "family": "metallic compounds on silicon and germanium", "design": {"semiconductor": "SiGe", "face": "(110)", "contact": "ScPd"}, "name": "ScPd on SiGe(110)", "semiconductor": "SiGe", "semiconductor_face": "(110)", "contact": "ScPd", "contact_structure": "relaxed from COD 1523179", "contact_space_group": "Pm-3m", "spin": "none, so any magnetic order is left out", "terminating_element": null, "segregated_element": null, "method": "Periodic cells of alternating semiconductor and contact, each with two interfaces and its own orientation of the contact, which takes the strain. The learned potential PET-MAD chose each cell's endings and arrangement. Our DFT code then relaxed all but the semiconductor's middle in r²SCAN (PAW, 480 eV). A barrier joins r²SCAN's Fermi level to the bulk's HSE06 band edges through the electrostatic potential in that middle, with spin–orbit coupling in the valence edge. It and the interface energy are means of the cell's two interfaces. The interface energy is against the bulk semiconductor and the strained contact, whose strain energy is the learned potential's, at the chemical potentials given, which are in the middle of any range that is left free, and against the pure element for any added atoms. That with no reservoir has each cell at the potentials that favour it least, of those that the two crystals allow. A relaxation has settled once its forces are under 0.12 eV/Å and the next step promises under 0.03 eV, or once they are under 0.35 eV/Å and two steps have gained under 0.03 eV.", "check_against_measurements": {"summary": "This method failed its comparison with measurements on such contacts. Against published barriers of 12 compound contacts on Si and Ge, half of them sputtered nitrides and most with one reading, it was 0.30 eV off (root mean square). The difference between two contacts was 0.36 eV off, which is worse than the 0.26 eV of predicting none, and had the right sign in only 7 of 18 pairs that differ by 0.2 eV or more. Three of the nitrides, including the worst miss, had an amorphous layer at the interface, which the calculation lacks, but it fails without them too. SiGe and interface energies are unchecked. So these values are this method's, and aren't known to be a real contact's.", "properties": {}}, "notes": ["every interface is clean and at 0 K; the search lets the outer 3 to 4 Å of each crystal mix, which for a reactive metal can take up most or all of the contact, as that may be only 11 Å thick", "the search is short and can miss the lowest arrangement, and the barriers have no image lowering or band bending", "the k-mesh is shifted to leave out the zone's centre, so states at a band's very edge aren't sampled; a negative barrier means that the Fermi level lies in the band, and its size is rough", "VASP supplied the band edges' small steps from the k-mesh to the true extrema, and the spin–orbit shift", "SiGe is an ordered crystal, which stands for the alloy with equal parts"], "caution": "Some of these results are doubtful; see the notes after them.", "electron_barrier_eV": 0.57, "hole_barrier_eV": 0.47, "hse06_band_gap_eV": 1.03, "interface_energy_J_per_m2": 0.24, "interface_energy_with_no_reservoir_J_per_m2": 0.75, "values_are": "means over the cells", "cells_without_a_result": 0, "barrier_standard_error_eV": 0.08, "barrier_standard_error_is": "from the difference between a cell's two interfaces", "chemical_potentials_against_the_elements_eV": {"Si": 0.01, "Ge": 0.01, "Sc": -0.93, "Pd": -0.93}, "cells": [{"contact_face": "(110)", "contact_strains_percent": [-2.8, -2.8], "area_angstrom2": 43.5, "formula": "Ge27Pd13Sc18Si27", "electron_barrier_eV": 0.58, "hole_barrier_eV": 0.46, "interface_energy_J_per_m2": 0.06, "rough_electron_barriers_at_the_semiconductors_upper_and_lower_faces_from_the_field_in_its_middle_eV": [0.63, 0.52], "k_mesh": [6, 4, 1], "largest_force_eV_per_angstrom": 0.057, "relaxation_settled": true, "thickest_mixed_layer_angstrom": 2.2, "contact_atoms": 31, "contact_atoms_over_3.6_angstrom_from_the_semiconductors": 12, "structure_from_the_learned_potential": {"lattice_angstrom": [[0.0, 5.545, 0.0], [-7.841, 0.0, 0.0], [-1.166, -2.634, 38.737]], "species": ["Pd", "Pd", "Pd", "Sc", "Sc", "Sc", "Ge", "Si", "Ge", "Si", "Sc", "Sc", "Sc", "Ge", "Ge", "Si", "Si", "Ge", "Si", "Si", "Ge", "Si", "Ge", "Ge", "Si", "Si", "Si", "Ge", "Ge", "Si", "Si", "Ge", "Ge", "Si", "Si", "Ge", "Ge", "Si", "Si", "Ge", "Ge", "Si", "Si", "Ge", "Ge", "Si", "Si", "Ge", "Ge", "Si", "Si", "Ge", "Ge", "Ge", "Si", "Ge", "Si", "Ge", "Si", "Si", "Ge", "Sc", "Sc", "Ge", "Sc", "Pd", "Si", "Pd", "Sc", "Sc", "Pd", "Pd", "Sc", "Sc", "Sc", "Sc", "Pd", "Pd", "Pd", "Sc", "Sc", "Sc", "Pd", "Pd", "Pd"], "cartesian_positions_angstrom": [[-7.572, 3.416, -17.266], [-2.511, 1.448, -17.142], [-5.078, 5.227, -17.117], [-5.03, 2.485, -16.959], [-2.401, 4.232, -16.998], [-7.69, 0.635, -16.853], [-1.207, 2.653, -15.112], [-1.751, 0.196, -14.855], [-5.846, 0.946, -14.815], [-4.009, 4.861, -14.727], [-6.722, 3.899, -14.461], [-3.6, 2.14, -13.792], [-0.13, 1.279, -12.964], [-3.882, 4.328, -11.984], [-0.047, 4.23, -11.875], [-5.837, 2.824, -11.849], [-1.995, 2.779, -11.689], [-5.874, 1.408, -9.869], [-3.916, 5.548, -9.882], [-7.825, 5.528, -9.836], [-1.955, 1.39, -9.746], [-5.874, 2.766, -7.872], [-3.922, 4.162, -7.892], [-7.828, 4.157, -7.85], [-1.956, 2.78, -7.806], [-3.925, -0.008, -5.903], [0.008, 0.003, -5.887], [-5.874, 1.392, -5.894], [-1.96, 1.378, -5.868], [-1.96, 2.772, -3.921], [-5.881, 2.772, -3.921], [-3.921, 4.158, -3.921], [0.0, 4.158, -3.921], [0.0, 0.0, -1.96], [-3.921, 0.0, -1.96], [-1.96, 1.386, -1.96], [-5.881, 1.386, -1.96], [-5.881, 2.772, 0.0], [-1.96, 2.772, 0.0], [0.0, 4.158, 0.0], [-3.921, 4.158, 0.0], [-3.921, 0.0, 1.96], [0.0, 0.0, 1.96], [-5.881, 1.386, 1.96], [-1.96, 1.386, 1.96], [-1.96, 2.772, 3.921], [-5.881, 2.772, 3.921], [-3.921, 4.158, 3.921], [0.0, 4.158, 3.921], [-0.0, 0.002, 5.882], [-3.93, -0.005, 5.897], [-1.967, 1.378, 5.872], [-5.882, 1.387, 5.897], [-7.846, 4.152, 7.836], [-1.962, 2.769, 7.821], [-3.921, 4.142, 7.864], [-5.894, 2.763, 7.883], [-1.904, 1.457, 9.817], [-3.915, 5.529, 9.848], [-0.062, 5.453, 9.876], [-5.939, 1.511, 9.925], [-0.915, 3.43, 11.834], [-6.155, 5.319, 12.002], [-3.615, 4.217, 11.978], [-3.476, 1.519, 12.134], [-6.119, 2.543, 12.335], [-0.869, 0.648, 12.417], [-7.519, 4.477, 14.241], [-2.275, 5.192, 14.508], [-4.886, 3.525, 14.534], [-4.872, 0.767, 14.608], [-2.263, 2.389, 14.605], [-7.47, 1.705, 14.587], [-0.967, 3.489, 16.941], [-6.219, 5.327, 16.929], [-3.586, 1.628, 16.957], [-0.995, 0.699, 16.912], [-6.187, 2.578, 16.963], [-3.591, 4.412, 16.908], [-7.506, 1.662, 19.279], [-4.904, 3.475, 19.312], [-2.291, 5.317, 19.294], [-7.516, 4.42, 19.407], [-4.898, 0.696, 19.444], [-2.282, 2.583, 19.405]]}, "structure_relaxed_in_r2scan": {"lattice_angstrom": [[0.0, 5.545, 0.0], [-7.841, 0.0, 0.0], [-1.135, -2.623, 38.775]], "species": ["Pd", "Pd", "Pd", "Sc", "Sc", "Sc", "Ge", "Si", "Ge", "Si", "Sc", "Sc", "Sc", "Ge", "Ge", "Si", "Si", "Ge", "Si", "Si", "Ge", "Si", "Ge", "Ge", "Si", "Si", "Si", "Ge", "Ge", "Si", "Si", "Ge", "Ge", "Si", "Si", "Ge", "Ge", "Si", "Si", "Ge", "Ge", "Si", "Si", "Ge", "Ge", "Si", "Si", "Ge", "Ge", "Si", "Si", "Ge", "Ge", "Ge", "Si", "Ge", "Si", "Ge", "Si", "Si", "Ge", "Sc", "Sc", "Ge", "Sc", "Pd", "Si", "Pd", "Sc", "Sc", "Pd", "Pd", "Sc", "Sc", "Sc", "Sc", "Pd", "Pd", "Pd", "Sc", "Sc", "Sc", "Pd", "Pd", "Pd"], "cartesian_positions_angstrom": [[-7.654, 3.368, -17.268], [-2.547, 1.481, -17.068], [-5.053, 5.202, -17.068], [-5.075, 2.482, -17.084], [-2.437, 4.236, -17.094], [-7.699, 0.61, -16.934], [-1.255, 2.681, -15.115], [-1.734, 0.16, -14.86], [-5.859, 0.998, -14.867], [-4.015, 4.942, -14.684], [-6.737, 3.918, -14.523], [-3.62, 2.185, -13.812], [-0.123, 1.245, -12.964], [-3.882, 4.364, -11.964], [0.013, 4.204, -11.861], [-5.814, 2.806, -11.811], [-1.98, 2.808, -11.692], [-5.86, 1.394, -9.845], [-3.895, 5.551, -9.843], [-7.816, 5.522, -9.825], [-1.944, 1.398, -9.771], [-5.871, 2.764, -7.858], [-3.913, 4.154, -7.873], [-7.826, 4.156, -7.843], [-1.948, 2.768, -7.814], [-3.918, -0.008, -5.894], [0.009, 0.002, -5.882], [-5.871, 1.387, -5.887], [-1.958, 1.381, -5.867], [-1.96, 2.772, -3.921], [-5.881, 2.772, -3.921], [-3.921, 4.158, -3.921], [0.0, 4.158, -3.921], [0.0, 0.0, -1.96], [-3.921, 0.0, -1.96], [-1.96, 1.386, -1.96], [-5.881, 1.386, -1.96], [-5.881, 2.772, 0.0], [-1.96, 2.772, 0.0], [0.0, 4.158, 0.0], [-3.921, 4.158, 0.0], [-3.921, 0.0, 1.96], [0.0, 0.0, 1.96], [-5.881, 1.386, 1.96], [-1.96, 1.386, 1.96], [-1.96, 2.772, 3.921], [-5.881, 2.772, 3.921], [-3.921, 4.158, 3.921], [0.0, 4.158, 3.921], [0.001, 0.008, 5.87], [-3.93, -0.002, 5.898], [-1.97, 1.383, 5.875], [-5.879, 1.393, 5.896], [-7.841, 4.171, 7.822], [-1.96, 2.784, 7.819], [-3.925, 4.156, 7.878], [-5.899, 2.769, 7.875], [-1.899, 1.481, 9.822], [-3.92, 5.576, 9.84], [-0.062, 5.467, 9.844], [-5.97, 1.533, 9.934], [-0.919, 3.461, 11.82], [-6.157, 5.178, 11.968], [-3.499, 4.444, 12.087], [-3.58, 1.725, 12.054], [-6.314, 2.404, 12.333], [-0.853, 0.746, 12.493], [-7.511, 4.418, 14.213], [-2.246, 5.201, 14.562], [-4.903, 3.437, 14.578], [-4.809, 0.612, 14.318], [-2.164, 2.368, 14.384], [-7.409, 1.624, 14.712], [-0.952, 3.47, 16.917], [-6.18, 5.321, 16.926], [-3.583, 1.623, 16.846], [-0.978, 0.676, 16.974], [-6.174, 2.584, 17.075], [-3.582, 4.391, 16.958], [-7.508, 1.669, 19.311], [-4.891, 3.484, 19.332], [-2.305, 5.311, 19.286], [-7.535, 4.438, 19.361], [-4.892, 0.718, 19.373], [-2.282, 2.555, 19.319]]}}, {"contact_face": "(111)", "contact_strains_percent": [-2.8, -4.8], "area_angstrom2": 87.0, "formula": "Ge52Pd29Sc33Si51", "electron_barrier_eV": 0.65, "hole_barrier_eV": 0.38, "interface_energy_J_per_m2": 0.02, "k_mesh": [4, 2, 1], "largest_force_eV_per_angstrom": 0.092, "relaxation_settled": true, "thickest_mixed_layer_angstrom": 2.8, "contact_atoms": 62, "contact_atoms_over_3.6_angstrom_from_the_semiconductors": 23, "structure_from_the_learned_potential": {"lattice_angstrom": [[-7.841, 0.0, 0.0], [-3.921, -11.089, 0.0], [1.58, 3.613, 37.566]], "species": ["Pd", "Pd", "Pd", "Pd", "Pd", "Sc", "Sc", "Sc", "Sc", "Sc", "Pd", "Ge", "Pd", "Si", "Ge", "Pd", "Pd", "Sc", "Sc", "Si", "Ge", "Si", "Si", "Sc", "Ge", "Sc", "Ge", "Si", "Ge", "Si", "Ge", "Si", "Ge", "Si", "Si", "Ge", "Si", "Si", "Si", "Ge", "Ge", "Ge", "Si", "Si", "Si", "Si", "Ge", "Ge", "Ge", "Ge", "Si", "Si", "Si", "Si", "Ge", "Ge", "Ge", "Ge", "Si", "Si", "Si", "Si", "Ge", "Ge", "Ge", "Ge", "Si", "Si", "Si", "Si", "Ge", "Ge", "Ge", "Ge", "Si", "Si", "Si", "Si", "Ge", "Ge", "Ge", "Ge", "Si", "Si", "Si", "Si", "Ge", "Ge", "Ge", "Ge", "Si", "Si", "Si", "Si", "Ge", "Ge", "Ge", "Ge", "Ge", "Ge", "Ge", "Si", "Ge", "Si", "Si", "Si", "Si", "Ge", "Si", "Ge", "Si", "Si", "Ge", "Ge", "Pd", "Ge", "Ge", "Sc", "Si", "Ge", "Ge", "Pd", "Sc", "Sc", "Sc", "Pd", "Si", "Si", "Pd", "Pd", "Sc", "Sc", "Sc", "Sc", "Sc", "Pd", "Pd", "Pd", "Pd", "Pd", "Sc", "Sc", "Sc", "Sc", "Sc", "Pd", "Pd", "Pd", "Pd", "Pd", "Sc", "Sc", "Sc", "Sc", "Sc", "Pd", "Pd", "Pd", "Pd", "Pd", "Sc", "Sc", "Sc", "Sc", "Sc"], "cartesian_positions_angstrom": [[-2.362, -1.67, -16.334], [-6.168, -8.114, -16.36], [-10.169, -10.441, -15.996], [-2.304, -5.96, -15.446], [-6.124, -3.7, -15.15], [-7.196, -6.21, -14.728], [-7.697, -10.919, -14.818], [-3.795, -8.114, -14.677], [-7.955, -1.652, -14.572], [-3.336, -3.16, -14.318], [-8.634, -4.145, -13.802], [-4.552, -5.566, -13.943], [-8.912, -8.115, -13.892], [-6.341, -8.771, -14.02], [-10.549, -10.384, -13.477], [-5.391, -1.438, -13.317], [-5.314, -10.758, -13.14], [-6.234, -3.908, -12.412], [-2.424, -5.8, -12.294], [-3.268, -1.127, -12.158], [-7.652, -6.5, -11.99], [-1.692, -2.89, -11.886], [-10.486, -8.537, -11.921], [-7.817, -9.47, -11.853], [-7.604, -1.35, -11.729], [-5.174, -7.462, -11.757], [-5.894, -3.986, -9.784], [-4.037, -5.564, -9.92], [-5.787, -9.608, -9.906], [-3.756, -0.139, -9.89], [-2.024, -4.146, -9.797], [-7.845, -5.469, -9.816], [-9.796, -9.757, -9.833], [0.007, -0.024, -9.769], [-5.896, -2.768, -7.78], [-3.91, -6.912, -7.903], [-1.975, -2.783, -7.831], [-9.787, -8.311, -7.895], [-5.854, -8.324, -7.877], [-7.818, -6.943, -7.893], [-3.924, -1.396, -7.836], [-7.85, -1.399, -7.81], [-7.835, -5.565, -5.909], [-3.911, -5.57, -5.901], [-3.914, 0.026, -5.888], [-0.013, 0.009, -5.874], [-9.807, -9.687, -5.904], [-5.876, -9.677, -5.89], [-5.867, -4.179, -5.855], [-1.958, -4.178, -5.874], [-5.881, -2.772, -3.921], [-1.96, -2.772, -3.921], [-5.881, -8.317, -3.921], [-9.802, -8.317, -3.921], [-7.841, -6.931, -3.921], [-3.921, -6.931, -3.921], [-3.921, -1.386, -3.921], [-7.841, -1.386, -3.921], [-3.921, 0.0, -1.96], [0.0, 0.0, -1.96], [-3.921, -5.545, -1.96], [-7.841, -5.545, -1.96], [-5.881, -4.158, -1.96], [-1.96, -4.158, -1.96], [-5.881, -9.703, -1.96], [-9.802, -9.703, -1.96], [-5.881, -8.317, 0.0], [-9.802, -8.317, 0.0], [-1.96, -2.772, 0.0], [-5.881, -2.772, 0.0], [-3.921, -1.386, 0.0], [-7.841, -1.386, 0.0], [-3.921, -6.931, 0.0], [-7.841, -6.931, 0.0], [-3.921, -5.545, 1.96], [-7.841, -5.545, 1.96], [0.0, 0.0, 1.96], [-3.921, 0.0, 1.96], [-5.881, -9.703, 1.96], [-9.802, -9.703, 1.96], [-1.96, -4.158, 1.96], [-5.881, -4.158, 1.96], [-1.96, -2.772, 3.921], [-5.881, -2.772, 3.921], [-9.802, -8.317, 3.921], [-5.881, -8.317, 3.921], [-3.921, -6.931, 3.921], [-7.841, -6.931, 3.921], [-7.841, -1.386, 3.921], [-3.921, -1.386, 3.921], [-0.002, 0.005, 5.903], [-3.913, 0.008, 5.855], [-7.849, -5.555, 5.894], [-3.934, -5.544, 5.881], [-1.954, -4.159, 5.894], [-5.904, -4.156, 5.885], [-9.796, -9.702, 5.89], [-5.881, -9.693, 5.897], [-3.955, -6.988, 7.805], [-3.906, -1.424, 7.76], [-7.84, -6.92, 7.873], [-9.781, -8.302, 7.852], [-7.846, -1.346, 7.902], [-5.895, -2.752, 7.852], [-1.934, -2.789, 7.88], [-5.928, -8.372, 7.914], [-3.891, -5.498, 9.667], [-5.886, -4.15, 9.786], [-3.926, -0.216, 9.795], [-9.716, -9.648, 9.83], [-3.922, -10.99, 9.886], [-7.817, -5.617, 9.912], [-2.003, -4.046, 9.948], [-6.031, -9.663, 9.97], [-4.91, -1.978, 11.184], [-3.729, -6.869, 11.606], [-7.124, -7.239, 11.712], [-1.777, -2.069, 11.991], [-9.457, -8.165, 11.886], [-7.109, -0.823, 12.029], [-7.062, -3.421, 12.026], [-9.23, -5.595, 12.096], [-4.619, -9.329, 12.303], [-4.283, -4.31, 12.392], [-8.394, -10.819, 12.442], [-5.453, -6.782, 13.55], [-6.174, -10.917, 13.904], [-1.993, -4.122, 13.95], [-5.79, -2.314, 13.948], [-10.112, -9.368, 13.895], [-2.8, -6.787, 14.328], [-7.49, -8.507, 14.452], [-7.245, -4.893, 14.46], [-7.505, -0.444, 14.749], [-3.326, -2.11, 14.87], [-4.426, -4.623, 15.174], [-4.776, -9.063, 15.207], [-4.74, 0.001, 15.64], [-8.578, -2.618, 15.921], [-8.474, -6.798, 16.228], [-5.913, -2.607, 16.64], [-2.074, 0.037, 16.686], [-10.104, -8.993, 16.658], [-5.608, -6.784, 16.498], [-2.137, -4.685, 16.722], [-7.274, -0.29, 17.694], [-7.349, -8.989, 17.724], [-3.275, -6.82, 18.082], [-7.259, -4.692, 17.834], [-3.248, -2.326, 17.786], [-4.616, -4.604, 18.628], [-8.527, -2.433, 18.727], [-4.723, -0.178, 18.531], [-4.712, -9.016, 18.626], [-8.518, -6.849, 18.877], [-5.866, -2.442, 19.56], [-1.986, -0.117, 19.45], [-9.999, -9.116, 19.645], [-5.974, -6.846, 19.73], [-2.041, -4.543, 19.822], [-3.386, -6.84, 20.866], [-7.283, -4.537, 20.839], [-3.213, -2.049, 20.781], [-7.104, -0.37, 20.84], [-7.502, -9.306, 20.754]]}, "structure_relaxed_in_r2scan": {"lattice_angstrom": [[-7.841, 0.0, 0.0], [-3.921, -11.089, 0.0], [1.51, 3.614, 37.58]], "species": ["Pd", "Pd", "Pd", "Pd", "Pd", "Sc", "Sc", "Sc", "Sc", "Sc", "Pd", "Ge", "Pd", "Si", "Ge", "Pd", "Pd", "Sc", "Sc", "Si", "Ge", "Si", "Si", "Sc", "Ge", "Sc", "Ge", "Si", "Ge", "Si", "Ge", "Si", "Ge", "Si", "Si", "Ge", "Si", "Si", "Si", "Ge", "Ge", "Ge", "Si", "Si", "Si", "Si", "Ge", "Ge", "Ge", "Ge", "Si", "Si", "Si", "Si", "Ge", "Ge", "Ge", "Ge", "Si", "Si", "Si", "Si", "Ge", "Ge", "Ge", "Ge", "Si", "Si", "Si", "Si", "Ge", "Ge", "Ge", "Ge", "Si", "Si", "Si", "Si", "Ge", "Ge", "Ge", "Ge", "Si", "Si", "Si", "Si", "Ge", "Ge", "Ge", "Ge", "Si", "Si", "Si", "Si", "Ge", "Ge", "Ge", "Ge", "Ge", "Ge", "Ge", "Si", "Ge", "Si", "Si", "Si", "Si", "Ge", "Si", "Ge", "Si", "Si", "Ge", "Ge", "Pd", "Ge", "Ge", "Sc", "Si", "Ge", "Ge", "Pd", "Sc", "Sc", "Sc", "Pd", "Si", "Si", "Pd", "Pd", "Sc", "Sc", "Sc", "Sc", "Sc", "Pd", "Pd", "Pd", "Pd", "Pd", "Sc", "Sc", "Sc", "Sc", "Sc", "Pd", "Pd", "Pd", "Pd", "Pd", "Sc", "Sc", "Sc", "Sc", "Sc", "Pd", "Pd", "Pd", "Pd", "Pd", "Sc", "Sc", "Sc", "Sc", "Sc"], "cartesian_positions_angstrom": [[-2.302, -1.663, -16.365], [-6.115, -8.088, -16.364], [-10.096, -10.562, -15.983], [-2.283, -5.942, -15.471], [-6.125, -3.672, -15.187], [-7.149, -6.158, -14.764], [-7.618, -10.919, -14.809], [-3.816, -8.074, -14.597], [-7.942, -1.66, -14.581], [-3.312, -3.17, -14.364], [-8.643, -4.17, -13.736], [-4.523, -5.53, -13.913], [-8.914, -8.007, -13.769], [-6.382, -8.721, -14.032], [-10.538, -10.379, -13.489], [-5.33, -1.415, -13.448], [-5.324, -10.716, -13.105], [-6.229, -3.838, -12.437], [-2.464, -5.768, -12.212], [-3.28, -1.13, -12.127], [-7.654, -6.428, -12.028], [-1.726, -2.891, -11.87], [-10.52, -8.533, -11.898], [-7.848, -9.516, -11.857], [-7.657, -1.329, -11.762], [-5.194, -7.406, -11.723], [-5.917, -3.998, -9.802], [-4.05, -5.556, -9.877], [-5.809, -9.618, -9.909], [-3.74, -0.164, -9.873], [-2.035, -4.15, -9.787], [-7.866, -5.497, -9.801], [-9.804, -9.771, -9.83], [-0.007, -0.044, -9.772], [-5.914, -2.779, -7.792], [-3.918, -6.923, -7.885], [-1.983, -2.782, -7.822], [-9.793, -8.321, -7.884], [-5.863, -8.336, -7.866], [-7.83, -6.954, -7.881], [-3.943, -1.41, -7.826], [-7.861, -1.4, -7.809], [-7.838, -5.564, -5.903], [-3.915, -5.567, -5.894], [-3.922, 0.02, -5.886], [-0.016, 0.006, -5.871], [-9.812, -9.697, -5.901], [-5.883, -9.687, -5.885], [-5.874, -4.177, -5.86], [-1.962, -4.18, -5.874], [-5.881, -2.772, -3.921], [-1.96, -2.772, -3.921], [-5.881, -8.317, -3.921], [-9.802, -8.317, -3.921], [-7.841, -6.931, -3.921], [-3.921, -6.931, -3.921], [-3.921, -1.386, -3.921], [-7.841, -1.386, -3.921], [-3.921, 0.0, -1.96], [0.0, 0.0, -1.96], [-3.921, -5.545, -1.96], [-7.841, -5.545, -1.96], [-5.881, -4.158, -1.96], [-1.96, -4.158, -1.96], [-5.881, -9.703, -1.96], [-9.802, -9.703, -1.96], [-5.881, -8.317, 0.0], [-9.802, -8.317, 0.0], [-1.96, -2.772, 0.0], [-5.881, -2.772, 0.0], [-3.921, -1.386, 0.0], [-7.841, -1.386, 0.0], [-3.921, -6.931, 0.0], [-7.841, -6.931, 0.0], [-3.921, -5.545, 1.96], [-7.841, -5.545, 1.96], [0.0, 0.0, 1.96], [-3.921, 0.0, 1.96], [-5.881, -9.703, 1.96], [-9.802, -9.703, 1.96], [-1.96, -4.158, 1.96], [-5.881, -4.158, 1.96], [-1.96, -2.772, 3.921], [-5.881, -2.772, 3.921], [-9.802, -8.317, 3.921], [-5.881, -8.317, 3.921], [-3.921, -6.931, 3.921], [-7.841, -6.931, 3.921], [-7.841, -1.386, 3.921], [-3.921, -1.386, 3.921], [0.002, -0.004, 5.904], [-3.909, 0.003, 5.852], [-7.832, -5.55, 5.882], [-3.923, -5.543, 5.875], [-1.942, -4.161, 5.9], [-5.891, -4.158, 5.873], [-9.798, -9.708, 5.884], [-5.875, -9.702, 5.889], [-3.946, -6.978, 7.801], [-3.89, -1.444, 7.746], [-7.828, -6.911, 7.858], [-9.762, -8.285, 7.82], [-7.832, -1.364, 7.901], [-5.885, -2.768, 7.83], [-1.916, -2.818, 7.901], [-5.914, -8.364, 7.885], [-3.904, -5.492, 9.667], [-5.911, -4.147, 9.784], [-3.872, -0.224, 9.76], [-9.675, -9.628, 9.795], [-3.861, -10.985, 9.86], [-7.825, -5.659, 9.92], [-1.998, -4.041, 10.015], [-5.986, -9.663, 9.923], [-4.848, -1.875, 11.255], [-3.836, -6.938, 11.565], [-7.176, -7.283, 11.721], [-1.722, -2.065, 12.065], [-9.548, -8.157, 11.848], [-7.082, -0.717, 12.075], [-6.985, -3.302, 11.966], [-9.306, -5.709, 12.15], [-4.724, -9.363, 12.346], [-4.225, -4.292, 12.32], [-8.29, -10.653, 12.348], [-5.484, -6.77, 13.54], [-6.253, -10.904, 14.01], [-2.0, -4.15, 13.941], [-5.811, -2.276, 13.962], [-10.169, -9.413, 13.815], [-2.852, -6.822, 14.342], [-7.536, -8.456, 14.449], [-7.23, -4.855, 14.386], [-7.527, -0.442, 14.818], [-3.358, -2.136, 14.897], [-4.431, -4.613, 15.113], [-4.833, -9.073, 15.249], [-4.682, 0.077, 15.557], [-8.556, -2.686, 15.855], [-8.468, -6.757, 16.241], [-5.925, -2.597, 16.676], [-2.073, -0.062, 16.748], [-10.097, -8.988, 16.646], [-5.597, -6.732, 16.49], [-2.159, -4.691, 16.741], [-7.256, -0.285, 17.719], [-7.304, -8.985, 17.6], [-3.274, -6.814, 18.103], [-7.271, -4.689, 17.866], [-3.258, -2.342, 17.835], [-4.634, -4.602, 18.641], [-8.519, -2.459, 18.76], [-4.715, -0.146, 18.517], [-4.726, -9.004, 18.6], [-8.521, -6.876, 18.894], [-5.872, -2.438, 19.604], [-1.948, -0.14, 19.511], [-9.997, -9.103, 19.662], [-5.978, -6.844, 19.754], [-2.043, -4.558, 19.864], [-3.401, -6.82, 20.915], [-7.319, -4.586, 20.934], [-3.236, -2.054, 20.799], [-7.121, -0.349, 20.851], [-7.47, -9.315, 20.749]]}}, {"contact_face": "(100)", "contact_strains_percent": [3.1, -2.8], "area_angstrom2": 65.2, "formula": "Ge39Pd30Sc25Si39", "electron_barrier_eV": 0.44, "hole_barrier_eV": 0.59, "interface_energy_J_per_m2": 0.4, "rough_electron_barriers_at_the_semiconductors_upper_and_lower_faces_from_the_field_in_its_middle_eV": [0.14, 0.74], "depth_of_the_deepest_atom_whose_bonding_differs_from_the_bulks_angstrom": 4.0, "k_mesh": [4, 4, 1], "largest_force_eV_per_angstrom": 0.088, "relaxation_settled": true, "thickest_mixed_layer_angstrom": 1.9, "contact_atoms": 55, "contact_atoms_over_3.6_angstrom_from_the_semiconductors": 30, "structure_from_the_learned_potential": {"lattice_angstrom": [[3.921, 5.545, 0.0], [-7.841, 5.545, 0.0], [-4.527, -0.912, 39.575]], "species": ["Pd", "Pd", "Pd", "Pd", "Pd", "Pd", "Sc", "Sc", "Sc", "Sc", "Sc", "Sc", "Pd", "Pd", "Pd", "Pd", "Pd", "Pd", "Si", "Si", "Si", "Ge", "Ge", "Ge", "Ge", "Si", "Ge", "Ge", "Si", "Si", "Si", "Si", "Ge", "Ge", "Si", "Ge", "Si", "Si", "Si", "Ge", "Ge", "Ge", "Si", "Si", "Si", "Ge", "Ge", "Ge", "Si", "Si", "Si", "Ge", "Ge", "Ge", "Si", "Si", "Si", "Ge", "Ge", "Ge", "Si", "Si", "Si", "Ge", "Ge", "Ge", "Si", "Si", "Si", "Ge", "Ge", "Ge", "Si", "Si", "Si", "Ge", "Ge", "Ge", "Ge", "Ge", "Si", "Ge", "Si", "Si", "Si", "Si", "Ge", "Si", "Ge", "Ge", "Sc", "Ge", "Ge", "Ge", "Si", "Si", "Si", "Pd", "Pd", "Pd", "Pd", "Pd", "Pd", "Sc", "Sc", "Sc", "Sc", "Sc", "Sc", "Pd", "Pd", "Pd", "Pd", "Pd", "Pd", "Sc", "Sc", "Sc", "Sc", "Sc", "Sc", "Pd", "Pd", "Pd", "Pd", "Pd", "Pd", "Sc", "Sc", "Sc", "Sc", "Sc", "Sc"], "cartesian_positions_angstrom": [[0.02, 7.498, -16.608], [-1.865, 4.86, -16.605], [2.707, 5.692, -16.365], [-2.58, 9.516, -16.317], [-4.599, 6.625, -16.347], [0.762, 2.906, -16.34], [-1.638, 2.52, -15.038], [-4.099, 4.268, -14.998], [-2.26, 7.138, -14.995], [0.381, 5.234, -14.908], [-6.817, 6.197, -14.438], [-4.835, 8.966, -14.406], [-4.288, 6.306, -13.286], [2.388, 6.122, -13.272], [-1.811, 5.002, -13.217], [-0.116, 7.366, -13.216], [-2.069, 9.399, -13.232], [0.155, 2.946, -13.141], [-2.371, 7.282, -12.173], [-5.643, 7.877, -12.009], [-1.97, 2.659, -12.01], [0.458, 5.093, -12.022], [-4.144, 9.966, -11.923], [-3.936, 4.234, -11.855], [-5.854, 6.863, -9.83], [3.877, 5.586, -9.832], [-2.032, 6.826, -9.813], [-1.896, 1.589, -9.779], [0.095, 5.702, -9.746], [-3.955, 5.392, -9.723], [-5.87, 8.298, -7.892], [-2.01, 8.282, -7.885], [-3.936, 9.711, -7.882], [0.063, 4.205, -7.855], [-1.91, 2.852, -7.792], [-3.951, 4.082, -7.766], [-3.944, 5.54, -5.869], [-7.835, 5.532, -5.894], [0.023, 5.57, -5.88], [-1.976, 6.918, -5.897], [-5.887, 6.94, -5.897], [1.993, 6.944, -5.878], [-1.96, 8.317, -3.921], [-5.881, 8.317, -3.921], [-1.96, 2.772, -3.921], [-3.921, 4.158, -3.921], [-3.921, 9.703, -3.921], [0.0, 4.158, -3.921], [-3.921, 5.545, -1.96], [0.0, 0.0, -1.96], [0.0, 5.545, -1.96], [-1.96, 6.931, -1.96], [-5.881, 6.931, -1.96], [1.96, 6.931, -1.96], [-1.96, 8.317, 0.0], [-5.881, 8.317, 0.0], [-1.96, 2.772, 0.0], [-3.921, 4.158, 0.0], [-3.921, 9.703, 0.0], [0.0, 4.158, 0.0], [-3.921, 5.545, 1.96], [-7.841, 5.545, 1.96], [0.0, 5.545, 1.96], [-1.96, 6.931, 1.96], [-5.881, 6.931, 1.96], [1.96, 6.931, 1.96], [-1.96, 8.317, 3.921], [1.96, 2.772, 3.921], [-1.96, 2.772, 3.921], [-3.921, 4.158, 3.921], [-3.921, 9.703, 3.921], [0.0, 4.158, 3.921], [-3.946, 5.537, 5.874], [-7.838, 5.524, 5.892], [0.013, 5.6, 5.851], [-1.993, 6.929, 5.907], [-5.898, 6.933, 5.902], [2.003, 6.934, 5.869], [-3.952, 4.068, 7.765], [0.044, 4.22, 7.799], [-1.923, 2.815, 7.798], [-3.934, 9.716, 7.88], [-2.017, 8.282, 7.899], [-5.862, 8.284, 7.917], [-3.872, 5.313, 9.756], [-0.028, 5.695, 9.787], [1.922, 7.03, 9.788], [-3.972, 11.059, 9.882], [-2.088, 6.898, 9.876], [-5.763, 6.742, 9.854], [0.117, 2.98, 10.398], [-3.956, 4.253, 11.928], [-4.124, 9.946, 12.0], [0.564, 5.169, 12.145], [-5.559, 7.853, 12.103], [-2.016, 2.73, 12.187], [-2.376, 7.317, 12.265], [0.222, 2.962, 13.204], [-0.1, 7.368, 13.255], [-1.752, 5.042, 13.261], [2.473, 6.168, 13.332], [-2.051, 9.419, 13.337], [-4.26, 6.291, 13.369], [-4.774, 8.98, 14.531], [-6.761, 6.218, 14.544], [0.428, 5.27, 15.008], [-4.026, 4.252, 15.07], [-2.209, 7.133, 15.093], [-1.551, 2.531, 15.186], [0.859, 2.947, 16.366], [-2.523, 9.533, 16.42], [-4.55, 6.623, 16.441], [2.75, 5.673, 16.431], [-1.804, 4.862, 16.729], [0.088, 7.497, 16.719], [-1.509, 2.488, 18.329], [-6.781, 6.224, 18.04], [-4.152, 4.349, 18.225], [0.487, 5.217, 18.261], [-4.775, 8.951, 18.023], [-2.201, 7.137, 18.254], [-1.813, 4.795, 19.898], [0.764, 2.966, 19.872], [-4.511, 6.654, 19.78], [0.131, 7.536, 19.878], [2.716, 5.721, 19.852], [-2.526, 9.472, 19.789], [-1.507, 2.48, 21.67], [-6.783, 6.216, 21.379], [-4.102, 4.307, 21.437], [0.428, 5.271, 21.613], [-4.806, 8.973, 21.391], [-2.181, 7.119, 21.42]]}, "structure_relaxed_in_r2scan": {"lattice_angstrom": [[3.921, 5.545, 0.0], [-7.841, 5.545, 0.0], [-4.537, -0.901, 39.666]], "species": ["Pd", "Pd", "Pd", "Pd", "Pd", "Pd", "Sc", "Sc", "Sc", "Sc", "Sc", "Sc", "Pd", "Pd", "Pd", "Pd", "Pd", "Pd", "Si", "Si", "Si", "Ge", "Ge", "Ge", "Ge", "Si", "Ge", "Ge", "Si", "Si", "Si", "Si", "Ge", "Ge", "Si", "Ge", "Si", "Si", "Si", "Ge", "Ge", "Ge", "Si", "Si", "Si", "Ge", "Ge", "Ge", "Si", "Si", "Si", "Ge", "Ge", "Ge", "Si", "Si", "Si", "Ge", "Ge", "Ge", "Si", "Si", "Si", "Ge", "Ge", "Ge", "Si", "Si", "Si", "Ge", "Ge", "Ge", "Si", "Si", "Si", "Ge", "Ge", "Ge", "Ge", "Ge", "Si", "Ge", "Si", "Si", "Si", "Si", "Ge", "Si", "Ge", "Ge", "Sc", "Ge", "Ge", "Ge", "Si", "Si", "Si", "Pd", "Pd", "Pd", "Pd", "Pd", "Pd", "Sc", "Sc", "Sc", "Sc", "Sc", "Sc", "Pd", "Pd", "Pd", "Pd", "Pd", "Pd", "Sc", "Sc", "Sc", "Sc", "Sc", "Sc", "Pd", "Pd", "Pd", "Pd", "Pd", "Pd", "Sc", "Sc", "Sc", "Sc", "Sc", "Sc"], "cartesian_positions_angstrom": [[0.007, 7.448, -16.6], [-1.84, 4.894, -16.592], [2.741, 5.712, -16.386], [-2.561, 9.56, -16.328], [-4.634, 6.588, -16.354], [0.755, 2.863, -16.38], [-1.631, 2.539, -15.05], [-4.099, 4.253, -15.008], [-2.299, 7.16, -14.982], [0.412, 5.213, -14.902], [-6.818, 6.199, -14.422], [-4.831, 8.964, -14.339], [-4.279, 6.289, -13.264], [2.382, 6.137, -13.258], [-1.817, 4.992, -13.256], [-0.113, 7.367, -13.249], [-2.057, 9.396, -13.197], [0.124, 2.938, -13.074], [-2.325, 7.262, -12.172], [-5.654, 7.857, -12.022], [-2.01, 2.651, -11.982], [0.406, 5.123, -12.03], [-4.152, 9.976, -11.928], [-3.906, 4.228, -11.833], [-5.857, 6.88, -9.822], [3.883, 5.57, -9.813], [-2.042, 6.827, -9.8], [-1.901, 1.575, -9.768], [0.085, 5.701, -9.732], [-3.96, 5.396, -9.705], [-5.874, 8.308, -7.875], [-2.009, 8.277, -7.866], [-3.93, 9.709, -7.861], [0.054, 4.208, -7.844], [-1.913, 2.85, -7.782], [-3.958, 4.082, -7.757], [-3.945, 5.534, -5.865], [-7.837, 5.537, -5.887], [0.02, 5.57, -5.878], [-1.978, 6.914, -5.89], [-5.886, 6.94, -5.893], [1.989, 6.947, -5.875], [-1.96, 8.317, -3.921], [-5.881, 8.317, -3.921], [-1.96, 2.772, -3.921], [-3.921, 4.158, -3.921], [-3.921, 9.703, -3.921], [0.0, 4.158, -3.921], [-3.921, 5.545, -1.96], [0.0, 0.0, -1.96], [0.0, 5.545, -1.96], [-1.96, 6.931, -1.96], [-5.881, 6.931, -1.96], [1.96, 6.931, -1.96], [-1.96, 8.317, 0.0], [-5.881, 8.317, 0.0], [-1.96, 2.772, 0.0], [-3.921, 4.158, 0.0], [-3.921, 9.703, 0.0], [0.0, 4.158, 0.0], [-3.921, 5.545, 1.96], [-7.841, 5.545, 1.96], [0.0, 5.545, 1.96], [-1.96, 6.931, 1.96], [-5.881, 6.931, 1.96], [1.96, 6.931, 1.96], [-1.96, 8.317, 3.921], [1.96, 2.772, 3.921], [-1.96, 2.772, 3.921], [-3.921, 4.158, 3.921], [-3.921, 9.703, 3.921], [0.0, 4.158, 3.921], [-3.942, 5.531, 5.869], [-7.838, 5.527, 5.885], [0.012, 5.598, 5.849], [-1.991, 6.928, 5.9], [-5.893, 6.935, 5.895], [2.002, 6.938, 5.861], [-3.955, 4.082, 7.76], [0.039, 4.225, 7.798], [-1.932, 2.814, 7.777], [-3.922, 9.716, 7.862], [-2.009, 8.282, 7.88], [-5.857, 8.292, 7.892], [-3.882, 5.337, 9.741], [-0.037, 5.698, 9.774], [1.917, 7.018, 9.763], [-3.966, 11.042, 9.861], [-2.088, 6.911, 9.858], [-5.762, 6.78, 9.845], [0.078, 2.951, 10.345], [-3.916, 4.242, 11.899], [-4.124, 9.986, 12.004], [0.565, 5.136, 12.111], [-5.592, 7.884, 12.099], [-2.015, 2.739, 12.183], [-2.331, 7.289, 12.263], [0.196, 2.955, 13.181], [-0.084, 7.371, 13.255], [-1.746, 5.043, 13.245], [2.454, 6.178, 13.314], [-2.033, 9.412, 13.28], [-4.263, 6.287, 13.318], [-4.756, 8.984, 14.454], [-6.764, 6.223, 14.49], [0.429, 5.268, 14.987], [-4.01, 4.232, 15.039], [-2.233, 7.148, 15.081], [-1.538, 2.532, 15.206], [0.917, 2.941, 16.337], [-2.502, 9.576, 16.408], [-4.572, 6.588, 16.432], [2.759, 5.655, 16.435], [-1.79, 4.892, 16.723], [0.067, 7.456, 16.712], [-1.529, 2.493, 18.368], [-6.787, 6.24, 18.063], [-4.146, 4.341, 18.222], [0.494, 5.199, 18.282], [-4.758, 8.94, 18.039], [-2.19, 7.125, 18.313], [-1.811, 4.804, 19.937], [0.74, 2.958, 19.951], [-4.528, 6.617, 19.83], [0.123, 7.525, 19.905], [2.724, 5.726, 19.892], [-2.505, 9.504, 19.828], [-1.503, 2.484, 21.768], [-6.78, 6.21, 21.436], [-4.114, 4.31, 21.468], [0.431, 5.272, 21.646], [-4.795, 8.963, 21.442], [-2.203, 7.133, 21.482]]}}, {"contact_face": "(110)", "contact_strains_percent": [3.1, 3.1], "area_angstrom2": 65.2, "formula": "Ge39Pd25Sc27Si39", "electron_barrier_eV": 0.6, "hole_barrier_eV": 0.43, "interface_energy_J_per_m2": 0.46, "rough_electron_barriers_at_the_semiconductors_upper_and_lower_faces_from_the_field_in_its_middle_eV": [0.52, 0.68], "k_mesh": [4, 4, 1], "largest_force_eV_per_angstrom": 0.101, "relaxation_settled": true, "thickest_mixed_layer_angstrom": 0.8, "contact_atoms": 52, "contact_atoms_over_3.6_angstrom_from_the_semiconductors": 31, "structure_from_the_learned_potential": {"lattice_angstrom": [[3.921, 5.545, 0.0], [-7.841, 5.545, 0.0], [2.086, -0.4, 39.887]], "species": ["Sc", "Sc", "Sc", "Pd", "Sc", "Pd", "Pd", "Pd", "Pd", "Pd", "Pd", "Sc", "Sc", "Pd", "Sc", "Sc", "Si", "Si", "Ge", "Sc", "Si", "Ge", "Sc", "Ge", "Ge", "Si", "Ge", "Si", "Ge", "Si", "Si", "Si", "Ge", "Ge", "Si", "Ge", "Si", "Si", "Si", "Ge", "Ge", "Ge", "Si", "Si", "Si", "Ge", "Ge", "Ge", "Si", "Si", "Si", "Ge", "Ge", "Ge", "Si", "Si", "Si", "Ge", "Ge", "Ge", "Si", "Si", "Si", "Ge", "Ge", "Ge", "Si", "Si", "Si", "Ge", "Ge", "Ge", "Si", "Si", "Si", "Ge", "Ge", "Ge", "Ge", "Ge", "Si", "Ge", "Si", "Si", "Si", "Si", "Ge", "Si", "Ge", "Ge", "Ge", "Ge", "Ge", "Sc", "Si", "Si", "Pd", "Si", "Sc", "Sc", "Sc", "Pd", "Pd", "Pd", "Pd", "Sc", "Pd", "Pd", "Sc", "Sc", "Pd", "Sc", "Pd", "Sc", "Sc", "Pd", "Sc", "Pd", "Sc", "Pd", "Sc", "Pd", "Sc", "Pd", "Sc", "Pd", "Sc", "Pd", "Sc", "Pd"], "cartesian_positions_angstrom": [[-2.044, 7.885, -16.596], [-4.049, 5.065, -16.675], [1.848, 5.052, -16.606], [-1.07, 5.096, -16.529], [-0.068, 2.352, -16.449], [-3.042, 2.286, -16.521], [-7.005, 5.046, -16.522], [-5.037, 7.859, -16.507], [-3.087, 6.363, -14.641], [2.732, 6.382, -14.502], [-4.898, 3.815, -14.473], [-2.057, 3.695, -14.225], [-6.086, 6.366, -14.222], [1.1, 4.01, -14.236], [-0.24, 6.576, -14.142], [-3.953, 8.997, -14.095], [-0.093, 2.317, -12.807], [-1.931, 7.948, -12.064], [-0.582, 4.647, -12.114], [-3.768, 5.731, -12.129], [-5.673, 8.123, -12.08], [-3.411, 2.767, -12.012], [2.243, 5.51, -12.031], [-2.658, 10.274, -12.005], [1.835, 7.057, -9.9], [-7.694, 5.646, -9.921], [-1.993, 6.882, -9.822], [-0.042, 5.453, -9.876], [-5.761, 7.08, -9.809], [-3.953, 5.462, -9.612], [-1.999, 8.306, -7.879], [-1.975, 2.729, -7.842], [-3.876, 9.807, -7.91], [-0.014, 4.122, -7.88], [-5.822, 8.415, -7.853], [-3.94, 4.091, -7.72], [-3.93, 5.553, -5.842], [-7.806, 5.562, -5.891], [-0.02, 5.528, -5.911], [-1.974, 6.933, -5.898], [-5.86, 6.976, -5.908], [1.963, 6.895, -5.878], [-1.96, 8.317, -3.921], [-5.881, 8.317, -3.921], [-1.96, 2.772, -3.921], [-3.921, 4.158, -3.921], [-3.921, 9.703, -3.921], [0.0, 4.158, -3.921], [-3.921, 5.545, -1.96], [0.0, 0.0, -1.96], [0.0, 5.545, -1.96], [-1.96, 6.931, -1.96], [-5.881, 6.931, -1.96], [1.96, 6.931, -1.96], [-1.96, 8.317, 0.0], [-5.881, 8.317, 0.0], [-1.96, 2.772, 0.0], [-3.921, 4.158, 0.0], [-3.921, 9.703, 0.0], [0.0, 4.158, 0.0], [-3.921, 5.545, 1.96], [-7.841, 5.545, 1.96], [0.0, 5.545, 1.96], [-1.96, 6.931, 1.96], [-5.881, 6.931, 1.96], [1.96, 6.931, 1.96], [-1.96, 8.317, 3.921], [1.96, 2.772, 3.921], [-1.96, 2.772, 3.921], [-3.921, 4.158, 3.921], [-3.921, 9.703, 3.921], [0.0, 4.158, 3.921], [-3.936, 5.546, 5.887], [-7.85, 5.561, 5.838], [0.013, 5.548, 5.9], [-1.961, 6.919, 5.898], [-5.894, 6.943, 5.9], [1.967, 6.954, 5.905], [-3.946, 9.679, 7.733], [-3.936, 4.083, 7.801], [-1.918, 2.807, 7.884], [0.027, 4.22, 7.912], [-5.889, 8.311, 7.89], [-2.016, 8.285, 7.881], [-3.922, 11.128, 9.6], [-3.893, 5.374, 9.802], [-5.871, 6.89, 9.848], [0.022, 5.693, 9.854], [-1.897, 1.491, 9.886], [-2.007, 6.963, 9.906], [-3.83, 9.894, 11.564], [-3.79, 4.04, 11.923], [-0.116, 4.703, 11.994], [-4.212, 6.87, 12.078], [-1.57, 2.624, 12.069], [-1.963, 8.333, 12.056], [-6.973, 6.729, 12.316], [1.871, 3.469, 12.496], [0.079, 7.364, 13.947], [-1.946, 4.652, 14.085], [-3.909, 10.16, 14.232], [-4.741, 4.91, 14.293], [-2.765, 7.373, 14.342], [-0.993, 1.87, 14.372], [1.002, 4.703, 14.479], [-5.905, 7.405, 14.688], [-2.939, 3.229, 16.329], [-0.894, 6.093, 16.379], [-1.858, 8.845, 16.47], [1.985, 6.07, 16.573], [-6.942, 5.912, 16.622], [-3.766, 6.025, 16.567], [-4.78, 8.929, 16.636], [-0.083, 3.355, 16.598], [0.017, 7.455, 18.726], [-4.889, 4.665, 18.827], [-3.878, 10.205, 18.89], [-0.938, 1.924, 18.882], [-1.942, 4.687, 18.831], [-2.882, 7.473, 18.821], [-5.854, 7.436, 18.748], [0.992, 4.663, 18.849], [1.975, 6.072, 21.072], [-2.96, 3.248, 20.981], [-1.925, 8.823, 21.082], [-6.784, 6.153, 21.114], [0.049, 3.28, 21.103], [-0.916, 6.119, 20.989], [-3.927, 6.086, 21.081], [-4.943, 8.766, 21.078]]}, "structure_relaxed_in_r2scan": {"lattice_angstrom": [[3.921, 5.545, 0.0], [-7.841, 5.545, 0.0], [2.096, -0.381, 39.922]], "species": ["Sc", "Sc", "Sc", "Pd", "Sc", "Pd", "Pd", "Pd", "Pd", "Pd", "Pd", "Sc", "Sc", "Pd", "Sc", "Sc", "Si", "Si", "Ge", "Sc", "Si", "Ge", "Sc", "Ge", "Ge", "Si", "Ge", "Si", "Ge", "Si", "Si", "Si", "Ge", "Ge", "Si", "Ge", "Si", "Si", "Si", "Ge", "Ge", "Ge", "Si", "Si", "Si", "Ge", "Ge", "Ge", "Si", "Si", "Si", "Ge", "Ge", "Ge", "Si", "Si", "Si", "Ge", "Ge", "Ge", "Si", "Si", "Si", "Ge", "Ge", "Ge", "Si", "Si", "Si", "Ge", "Ge", "Ge", "Si", "Si", "Si", "Ge", "Ge", "Ge", "Ge", "Ge", "Si", "Ge", "Si", "Si", "Si", "Si", "Ge", "Si", "Ge", "Ge", "Ge", "Ge", "Ge", "Sc", "Si", "Si", "Pd", "Si", "Sc", "Sc", "Sc", "Pd", "Pd", "Pd", "Pd", "Sc", "Pd", "Pd", "Sc", "Sc", "Pd", "Sc", "Pd", "Sc", "Sc", "Pd", "Sc", "Pd", "Sc", "Pd", "Sc", "Pd", "Sc", "Pd", "Sc", "Pd", "Sc", "Pd", "Sc", "Pd"], "cartesian_positions_angstrom": [[-2.056, 7.879, -16.623], [-4.079, 5.034, -16.706], [1.823, 5.041, -16.594], [-1.123, 5.116, -16.573], [-0.069, 2.355, -16.428], [-3.033, 2.264, -16.532], [-7.028, 5.065, -16.518], [-5.043, 7.836, -16.509], [-3.109, 6.338, -14.696], [2.695, 6.415, -14.5], [-4.906, 3.797, -14.53], [-2.074, 3.7, -14.217], [-6.09, 6.338, -14.169], [1.147, 4.013, -14.209], [-0.282, 6.592, -14.115], [-3.935, 8.957, -14.056], [-0.083, 2.331, -12.834], [-1.89, 7.956, -11.968], [-0.559, 4.643, -12.115], [-3.715, 5.718, -12.136], [-5.653, 8.105, -12.049], [-3.366, 2.752, -11.968], [2.292, 5.497, -12.025], [-2.679, 10.251, -11.952], [1.823, 7.061, -9.906], [-7.68, 5.672, -9.874], [-2.003, 6.856, -9.779], [-0.045, 5.442, -9.854], [-5.757, 7.094, -9.788], [-3.972, 5.434, -9.626], [-1.999, 8.306, -7.853], [-1.976, 2.725, -7.832], [-3.878, 9.81, -7.888], [-0.016, 4.114, -7.861], [-5.822, 8.419, -7.829], [-3.943, 4.088, -7.715], [-3.93, 5.55, -5.842], [-7.808, 5.568, -5.884], [-0.024, 5.53, -5.904], [-1.977, 6.93, -5.885], [-5.858, 6.974, -5.899], [1.958, 6.895, -5.874], [-1.96, 8.317, -3.921], [-5.881, 8.317, -3.921], [-1.96, 2.772, -3.921], [-3.921, 4.158, -3.921], [-3.921, 9.703, -3.921], [0.0, 4.158, -3.921], [-3.921, 5.545, -1.96], [0.0, 0.0, -1.96], [0.0, 5.545, -1.96], [-1.96, 6.931, -1.96], [-5.881, 6.931, -1.96], [1.96, 6.931, -1.96], [-1.96, 8.317, 0.0], [-5.881, 8.317, 0.0], [-1.96, 2.772, 0.0], [-3.921, 4.158, 0.0], [-3.921, 9.703, 0.0], [0.0, 4.158, 0.0], [-3.921, 5.545, 1.96], [-7.841, 5.545, 1.96], [0.0, 5.545, 1.96], [-1.96, 6.931, 1.96], [-5.881, 6.931, 1.96], [1.96, 6.931, 1.96], [-1.96, 8.317, 3.921], [1.96, 2.772, 3.921], [-1.96, 2.772, 3.921], [-3.921, 4.158, 3.921], [-3.921, 9.703, 3.921], [0.0, 4.158, 3.921], [-3.937, 5.549, 5.88], [-7.854, 5.555, 5.828], [0.011, 5.542, 5.896], [-1.959, 6.918, 5.894], [-5.9, 6.938, 5.895], [1.964, 6.949, 5.894], [-3.966, 9.665, 7.705], [-3.942, 4.092, 7.793], [-1.934, 2.801, 7.863], [0.013, 4.206, 7.895], [-5.899, 8.294, 7.883], [-2.022, 8.296, 7.864], [-3.931, 11.1, 9.567], [-3.898, 5.381, 9.793], [-5.886, 6.869, 9.836], [-0.005, 5.677, 9.828], [-1.911, 1.475, 9.861], [-2.024, 6.98, 9.895], [-3.827, 9.902, 11.56], [-3.802, 4.042, 11.916], [-0.118, 4.674, 11.968], [-4.23, 6.873, 12.081], [-1.591, 2.619, 12.036], [-1.958, 8.33, 12.055], [-7.0, 6.782, 12.272], [1.904, 3.472, 12.5], [0.09, 7.362, 13.94], [-1.952, 4.674, 14.086], [-3.871, 10.16, 14.222], [-4.734, 4.926, 14.294], [-2.715, 7.376, 14.306], [-0.953, 1.92, 14.342], [0.966, 4.664, 14.449], [-5.893, 7.413, 14.714], [-2.912, 3.204, 16.326], [-0.88, 6.093, 16.341], [-1.858, 8.85, 16.474], [1.988, 6.06, 16.551], [-6.986, 5.87, 16.607], [-3.756, 6.021, 16.574], [-4.719, 8.946, 16.666], [-0.081, 3.356, 16.618], [0.034, 7.463, 18.728], [-4.898, 4.666, 18.85], [-3.883, 10.211, 18.923], [-0.934, 1.932, 18.864], [-1.942, 4.708, 18.857], [-2.853, 7.481, 18.852], [-5.845, 7.424, 18.765], [0.98, 4.664, 18.854], [1.99, 6.075, 21.081], [-2.964, 3.203, 20.979], [-1.931, 8.837, 21.11], [-6.775, 6.189, 21.152], [0.034, 3.287, 21.099], [-0.885, 6.164, 21.015], [-3.918, 6.081, 21.095], [-4.974, 8.738, 21.121]]}}], "notes_on_the_results": {"notes": ["in 3 of its 4 cells the two crystals have mixed, so the interface isn't abrupt: the barrier there is that of the mixed layer found, and not of the contact's own crystal and face, and the interface energy includes the heat of that reaction, as far as this thin cell and short search let it go", "the search could add or remove atoms at the chemical potentials given, as if from a reservoir, and the interface energy includes what that gained; had the two crystals been their only source, with pure elements left over, the same cells would give 0.75 J/m², or less if those elements reacted in turn"]}, "run_times": ["structure search with the learned potential PET-MAD, 5 runs (85 to 170 atoms): 344 to 727 s each on 16 vCPUs (AMD EPYC, Intel Xeon).", "r²SCAN relaxation in our DFT code, 4 runs (85 to 165 atoms): 98 to 203 s each on 16 vCPUs (AMD EPYC).", "r²SCAN single point in our DFT code (85 atoms): 350 s on 16 vCPUs (AMD EPYC).", "r²SCAN single point in our DFT code, 3 runs (130 to 165 atoms): 150 to 282 s each on 16 vCPUs (AMD EPYC)."]}